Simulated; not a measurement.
{"material": "amorphous Mg₁O₀.₇₃N₀.₁₈ on monolayer WSe₂", "family": "amorphous insulators on monolayer channels", "design": {"channel": "WSe2", "host": "Mg", "guest": null, "share": 0.3, "nitrogen": 0.2}, "what": "one periodic stack of amorphous Mg₁O₀.₇₃N₀.₁₈ and monolayer WSe₂, with two interfaces", "formula": "Mg84W12H8N16O64Se24", "method": "A stack is periodic, with one perfect trigonal prismatic sheet of 12 formula units between the two faces of a film of the insulator. The film was melted and quenched alone by the learned potential PET-MAD, with every mass set to 25 u, and four hydrogens on each face, which extra anions balance (two H₂O in an oxide). Restraints kept it within 21 Å, the anions apart, and each hydrogen on an anion near its face. That potential, with D3's dispersion, laid the sheet on the film and set the stack's height. Then r²SCAN+rVV10 relaxed its atoms for up to about eight steps at Γ, and r²SCAN at one other k-point lined up the sheet and the film's middle by the potentials at their atoms. The insulator's edges are medians over 6 cells of the glass alone, which PET-MAD quenched and r²SCAN relaxed. They are from PBE0 with 1/ε∞ of exact exchange, in one snapshot of PET-MAD's zero-point and 300 K vibrations. The sheet is cut from the 2H crystal, as r²SCAN+rVV10 relaxes that. Its edges are the free sheet's in HSE06, each moved as spin–orbit coupling moves r²SCAN's. The code is our DFT code, but for the crystal, the spin–orbit shifts and the glass's ε∞, which are VASP's.", "check_against_measurements": {"summary": "This method failed its check, against 20 barriers for holes by photoemission on MoS₂ and WS₂ of one or more layers. A change of insulator was 1.31 eV off (root mean square), where 0.5 was allowed and predicting no change gives 1.28. The values were 1.0 eV off, and the worst, one each of TiO₂ and ZnO, 2.5 eV. Three changes of channel on silica were 0.95 eV off, against 0.57. Six conduction edges by internal photoemission were from 0.4 eV too low to 1.4 eV too high. These figures are from before hydrogen was tethered to the anions in the melt. The channel's gap, which the barrier for electrons subtracts, is unchecked, as are the density, the permittivity and the bonds.", "properties": {}}, "caveats": ["The barriers rest on the dipoles of the film's faces, which the potential and the assumed amount of hydrogen set, and the standard errors leave that out. The potential feels no long-range field, and nothing keeps a film unpolarised. So a stack's barriers are for the film's middle, between faces whose own can differ by 2 eV. An insulator that is grown on a sheet may meet it quite differently, and its screening of the sheet's gap isn't included.", "A stack has a gap if r²SCAN gives it over 0.3 eV at its one k-point. The others are averaged in, and the mean is unsound if they are the majority.", "By our own rule, a cell is partly crystallised if its cations' strongest Bragg peak is over half a perfect crystal's. Glassy ones have 0.15 to 0.4 of it, and some lie between.", "The hybrid's gaps of these glasses can miss those of real films by about 2 eV either way. Silica's is 9.9 eV against a measured 8.9 (Afanas'ev and Stesmans, 2000).", "The quick quench leaves defects in some films, such as molecules of water, or silicon with under four anions."], "this_stack": {"electron_barrier_ev": 2.005, "hole_barrier_ev": 0.051, "r2scan_gap_at_one_k_point_ev": 0.454}, "mean_of_all_stacks": {"electron_barrier_ev": 1.751, "hole_barrier_ev": 0.305, "percent_with_a_gap": 93.75}, "partly_crystallised": false, "strongest_bragg_peak_of_the_cations": 0.214, "closest_pair_across_without_hydrogen": {"atoms": "Se–O", "angstrom": 2.98}, "hydrogens_on_no_anion": 0, "quench_ps": 15.6, "structure_from_learned_potential": {"lattice_angstrom": [[11.424, 0.0, 0.0], [-5.712, 9.894, 0.0], [0.0, 0.0, 27.491]], "sites_fractional": [["W", 0.1655, 0.6574, 0.0576], ["Se", 0.8324, 0.3239, 0.9974], ["Se", 0.8339, 0.3252, 0.1182], ["W", 0.3327, 0.992, 0.0579], ["Se", 0.0003, 0.6574, 0.9965], ["Se", 0.9983, 0.6587, 0.1173], ["W", 0.1675, 0.1577, 0.0576], ["Se", 0.8327, 0.8249, 0.9963], ["Se", 0.835, 0.827, 0.1162], ["W", 0.334, 0.49, 0.0579], ["Se", 0.0014, 0.158, 0.9969], ["Se", 0.9995, 0.1571, 0.1178], ["W", 0.4983, 0.8224, 0.0587], ["Se", 0.167, 0.4907, 0.9973], ["Se", 0.1656, 0.4884, 0.1171], ["W", 0.4982, 0.3231, 0.0577], ["Se", 0.168, 0.9922, 0.9963], ["Se", 0.1651, 0.9902, 0.1182], ["W", 0.6662, 0.6581, 0.0572], ["Se", 0.3332, 0.3243, 0.9967], ["Se", 0.3327, 0.3232, 0.119], ["W", 0.8337, 0.9921, 0.057], ["Se", 0.4992, 0.6576, 0.9973], ["Se", 0.5003, 0.6565, 0.1187], ["W", 0.6656, 0.158, 0.0583], ["Se", 0.3335, 0.8246, 0.998], ["Se", 0.3321, 0.8246, 0.1183], ["W", 0.8336, 0.4912, 0.0572], ["Se", 0.5, 0.1575, 0.9972], ["Se", 0.4991, 0.1578, 0.1187], ["W", 0.0007, 0.8255, 0.0565], ["Se", 0.6658, 0.4905, 0.9971], ["Se", 0.6666, 0.4903, 0.1171], ["W", 0.9991, 0.323, 0.0573], ["Se", 0.6624, 0.9881, 0.9987], ["Se", 0.6671, 0.9909, 0.1182], ["Mg", 0.9089, 0.4312, 0.3127], ["Mg", 0.9063, 0.346, 0.4353], ["Mg", 0.7747, 0.8324, 0.5501], ["Mg", 0.101, 0.2798, 0.6008], ["O", 0.9405, 0.0439, 0.7939], ["O", 0.0689, 0.8389, 0.2538], ["O", 0.6932, 0.4955, 0.466], ["Mg", 0.7595, 0.9095, 0.4414], ["N", 0.0212, 0.4943, 0.4979], ["O", 0.3058, 0.1588, 0.2982], ["O", 0.1147, 0.2522, 0.5332], ["N", 0.4538, 0.0403, 0.8387], ["Mg", 0.586, 0.3462, 0.5222], ["O", 0.9582, 0.3196, 0.7288], ["N", 0.8456, 0.5889, 0.763], ["Mg", 0.4133, 0.3829, 0.8542], ["O", 0.7612, 0.7596, 0.4071], ["O", 0.6964, 0.9613, 0.2438], ["O", 0.2699, 0.6866, 0.8819], ["O", 0.1154, 0.5611, 0.3046], ["Mg", 0.8263, 0.0593, 0.6582], ["O", 0.2678, 0.5215, 0.7216], ["Mg", 0.6371, 0.1063, 0.4844], ["O", 0.6756, 0.622, 0.6438], ["Mg", 0.5017, 0.467, 0.4374], ["Mg", 0.4564, 0.7545, 0.4151], ["Mg", 0.5182, 0.8599, 0.287], ["O", 0.579, 0.8645, 0.8397], ["O", 0.5178, 0.3455, 0.3902], ["Mg", 0.4284, 0.536, 0.7552], ["Mg", 0.272, 0.5145, 0.6505], ["Mg", 0.333, 0.2632, 0.3618], ["Mg", 0.0414, 0.7176, 0.7914], ["Mg", 0.4361, 0.0865, 0.3056], ["Mg", 0.1939, 0.6837, 0.4692], ["Mg", 0.8403, 0.1409, 0.7627], ["Mg", 0.0799, 0.1587, 0.4007], ["Mg", 0.331, 0.3096, 0.2542], ["Mg", 0.4115, 0.2784, 0.7531], ["Mg", 0.5613, 0.8397, 0.7658], ["O", 0.4188, 0.9584, 0.6575], ["Mg", 0.2806, 0.4958, 0.4054], ["N", 0.2591, 0.6735, 0.3999], ["N", 0.808, 0.1167, 0.9003], ["Mg", 0.2847, 0.5296, 0.3073], ["O", 0.2117, 0.7485, 0.5963], ["Mg", 0.918, 0.3522, 0.6645], ["Mg", 0.0516, 0.8951, 0.5232], ["Mg", 0.6213, 0.7633, 0.6474], ["Mg", 0.6907, 0.5458, 0.8101], ["Mg", 0.1638, 0.9408, 0.4244], ["O", 0.4343, 0.6756, 0.6275], ["O", 0.6147, 0.5693, 0.8747], ["Mg", 0.6831, 0.0589, 0.5812], ["O", 0.7482, 0.6926, 0.2122], ["O", 0.6108, 0.2043, 0.2782], ["Mg", 0.2579, 0.2257, 0.495], ["Mg", 0.9416, 0.127, 0.5029], ["Mg", 0.5828, 0.2181, 0.8019], ["O", 0.7689, 0.7549, 0.3065], ["O", 0.13, 0.7241, 0.6993], ["Mg", 0.0214, 0.9542, 0.6508], ["Mg", 0.3973, 0.8417, 0.8433], ["O", 0.2268, 0.0593, 0.656], ["O", 0.377, 0.8094, 0.7701], ["O", 0.4778, 0.1446, 0.735], ["Mg", 0.8693, 0.6941, 0.2625], ["O", 0.2882, 0.3497, 0.6302], ["Mg", 0.6446, 0.0586, 0.8533], ["Mg", 0.1335, 0.3908, 0.4882], ["O", 0.8291, 0.5146, 0.2758], ["Mg", 0.621, 0.6825, 0.3544], ["O", 0.4814, 0.6744, 0.2971], ["Mg", 0.418, 0.1266, 0.6673], ["O", 0.9248, 0.2856, 0.2795], ["O", 0.899, 0.4661, 0.3826], ["O", 0.2031, 0.3751, 0.2569], ["O", 0.8006, 0.169, 0.5269], ["Mg", 0.7592, 0.6953, 0.4752], ["Mg", 0.1308, 0.3548, 0.7549], ["Mg", 0.5575, 0.687, 0.841], ["Mg", 0.1328, 0.9882, 0.3113], ["O", 0.0869, 0.3398, 0.8288], ["O", 0.7075, 0.2289, 0.4253], ["N", 0.0754, 0.4455, 0.6126], ["Mg", 0.5125, 0.8129, 0.5106], ["O", 0.2626, 0.2022, 0.8665], ["Mg", 0.6168, 0.0548, 0.3885], ["Mg", 0.8267, 0.6236, 0.6046], ["N", 0.7066, 0.9702, 0.7188], ["Mg", 0.8074, 0.8776, 0.7554], ["O", 0.8616, 0.5027, 0.6535], ["Mg", 0.5931, 0.6299, 0.2548], ["Mg", 0.7076, 0.3976, 0.4054], ["Mg", 0.2106, 0.8727, 0.6475], ["Mg", 0.2085, 0.5314, 0.8384], ["Mg", 0.3476, 0.9929, 0.5243], ["Mg", 0.0787, 0.4418, 0.2409], ["O", 0.9968, 0.7802, 0.6299], ["N", 0.0989, 0.8262, 0.3608], ["O", 0.7338, 0.9177, 0.6044], ["Mg", 0.0741, 0.6281, 0.3702], ["Mg", 0.441, 0.1662, 0.426], ["O", 0.2215, 0.3584, 0.3541], ["O", 0.5047, 0.2807, 0.6239], ["N", 0.6291, 0.6911, 0.7693], ["Mg", 0.8064, 0.9478, 0.3036], ["O", 0.4786, 0.6006, 0.3995], ["N", 0.9926, 0.0447, 0.335], ["O", 0.5, 0.9474, 0.5511], ["Mg", 0.2233, 0.6589, 0.7401], ["O", 0.6057, 0.7011, 0.5132], ["O", 0.4309, 0.3687, 0.5369], ["Mg", 0.4213, 0.5369, 0.5243], ["N", 0.2441, 0.1431, 0.4243], ["O", 0.8697, 0.706, 0.5363], ["Mg", 0.4936, 0.4447, 0.642], ["Mg", 0.8996, 0.3532, 0.5567], ["N", 0.767, 0.2378, 0.8082], ["O", 0.3577, 0.8811, 0.2919], ["N", 0.2091, 0.2193, 0.7539], ["O", 0.0944, 0.5784, 0.7952], ["Mg", 0.2904, 0.0547, 0.8532], ["Mg", 0.8993, 0.4296, 0.7721], ["Mg", 0.8691, 0.5452, 0.5077], ["Mg", 0.1953, 0.2076, 0.6814], ["Mg", 0.3287, 0.22, 0.5884], ["Mg", 0.5988, 0.0568, 0.6913], ["N", 0.5926, 0.9262, 0.4463], ["N", 0.8994, 0.9356, 0.4926], ["Mg", 0.0591, 0.6159, 0.6375], ["Mg", 0.1767, 0.7395, 0.2686], ["O", 0.3775, 0.5246, 0.8263], ["O", 0.1849, 0.8523, 0.483], ["O", 0.1586, 0.6248, 0.2134], ["Mg", 0.3555, 0.9689, 0.7695], ["Mg", 0.9135, 0.8267, 0.363], ["Mg", 0.2998, 0.8534, 0.3623], ["Mg", 0.6465, 0.3816, 0.2623], ["Mg", 0.083, 0.0104, 0.7605], ["O", 0.4369, 0.0394, 0.3764], ["Mg", 0.1187, 0.1888, 0.8258], ["O", 0.4969, 0.1608, 0.4936], ["Mg", 0.4043, 0.8255, 0.6087], ["O", 0.0059, 0.249, 0.4407], ["O", 0.5338, 0.3599, 0.8089], ["Mg", 0.911, 0.2707, 0.8552], ["O", 0.9506, 0.877, 0.7155], ["Mg", 0.9461, 0.7016, 0.7], ["N", 0.7443, 0.1868, 0.6394], ["Mg", 0.7354, 0.1405, 0.2771], ["Mg", 0.6956, 0.3334, 0.6246], ["O", 0.3126, 0.4229, 0.4649], ["O", 0.2275, 0.0659, 0.5445], ["Mg", 0.1702, 0.5893, 0.5584], ["Mg", 0.6782, 0.5838, 0.7177], ["O", 0.516, 0.4377, 0.2547], ["Mg", 0.0655, 0.2416, 0.3058], ["O", 0.0168, 0.1243, 0.6457], ["O", 0.669, 0.9925, 0.3305], ["O", 0.4902, 0.4374, 0.7121], ["O", 0.3248, 0.6484, 0.5142], ["O", 0.7591, 0.4158, 0.5592], ["O", 0.169, 0.9201, 0.7978], ["H", 0.0818, 0.8699, 0.2205], ["H", 0.1888, 0.6546, 0.1808], ["H", 0.7327, 0.6399, 0.1832], ["H", 0.7074, 0.9506, 0.2096], ["H", 0.6545, 0.5802, 0.9064], ["H", 0.7967, 0.1443, 0.9341], ["H", 0.2801, 0.6882, 0.9165], ["H", 0.8322, 0.0434, 0.9051]]}, "structure_after_r2scan": {"lattice_angstrom": [[11.424, 0.0, 0.0], [-5.712, 9.894, 0.0], [0.0, 0.0, 27.491]], "sites_fractional": [["W", 0.1792, 0.6435, 0.0531], ["Se", 0.8461, 0.31, 0.9921], ["Se", 0.8478, 0.3109, 0.1135], ["W", 0.3484, 0.9788, 0.0531], ["Se", 0.0144, 0.643, 0.9911], ["Se", 0.0118, 0.645, 0.1131], ["W", 0.1814, 0.1445, 0.0526], ["Se", 0.8465, 0.8108, 0.991], ["Se", 0.8501, 0.8132, 0.1121], ["W", 0.3477, 0.4761, 0.0532], ["Se", 0.0161, 0.144, 0.9915], ["Se", 0.0139, 0.1433, 0.1134], ["W", 0.512, 0.8079, 0.0545], ["Se", 0.181, 0.477, 0.9922], ["Se", 0.1795, 0.4748, 0.1131], ["W", 0.5129, 0.3091, 0.053], ["Se", 0.1828, 0.9786, 0.9914], ["Se", 0.1795, 0.9765, 0.1131], ["W", 0.6806, 0.6448, 0.0527], ["Se", 0.348, 0.3109, 0.9916], ["Se", 0.3469, 0.3092, 0.1141], ["W", 0.8478, 0.9779, 0.0522], ["Se", 0.5126, 0.6439, 0.9926], ["Se", 0.514, 0.6417, 0.1146], ["W", 0.6791, 0.1434, 0.0533], ["Se", 0.3481, 0.8112, 0.9934], ["Se", 0.3461, 0.8112, 0.1142], ["W", 0.8481, 0.4776, 0.0525], ["Se", 0.5139, 0.1437, 0.9916], ["Se", 0.5138, 0.1441, 0.1144], ["W", 0.0142, 0.8105, 0.0514], ["Se", 0.6801, 0.4767, 0.9923], ["Se", 0.6809, 0.4767, 0.113], ["W", 0.0134, 0.3089, 0.0524], ["Se", 0.6745, 0.9724, 0.9936], ["Se", 0.6816, 0.9771, 0.1139], ["Mg", 0.9045, 0.4332, 0.3121], ["Mg", 0.9048, 0.348, 0.4358], ["Mg", 0.7727, 0.8353, 0.5516], ["Mg", 0.0991, 0.2853, 0.6022], ["O", 0.9357, 0.0488, 0.7969], ["O", 0.0659, 0.839, 0.254], ["O", 0.69, 0.4964, 0.4665], ["Mg", 0.754, 0.9084, 0.4431], ["N", 0.0177, 0.4954, 0.4986], ["O", 0.3037, 0.1595, 0.2991], ["O", 0.1119, 0.2541, 0.5347], ["N", 0.4488, 0.0469, 0.8431], ["Mg", 0.5818, 0.3461, 0.5227], ["O", 0.9523, 0.3251, 0.7313], ["N", 0.8407, 0.5946, 0.7642], ["Mg", 0.4068, 0.3881, 0.8559], ["O", 0.7566, 0.7599, 0.4074], ["O", 0.6944, 0.9616, 0.2435], ["O", 0.2636, 0.6902, 0.8845], ["O", 0.1109, 0.5629, 0.3036], ["Mg", 0.8233, 0.0656, 0.6606], ["O", 0.2632, 0.5281, 0.7238], ["Mg", 0.6347, 0.1075, 0.4852], ["O", 0.6732, 0.6277, 0.6459], ["Mg", 0.499, 0.4678, 0.4376], ["Mg", 0.4497, 0.7511, 0.4176], ["Mg", 0.5153, 0.8616, 0.2875], ["O", 0.5734, 0.8701, 0.8431], ["O", 0.5143, 0.3449, 0.3903], ["Mg", 0.4242, 0.5425, 0.7569], ["Mg", 0.2695, 0.5207, 0.6523], ["Mg", 0.3281, 0.262, 0.3634], ["Mg", 0.0356, 0.7244, 0.7927], ["Mg", 0.4331, 0.0862, 0.3055], ["Mg", 0.1885, 0.6833, 0.4695], ["Mg", 0.8361, 0.1474, 0.7659], ["Mg", 0.0734, 0.1552, 0.4019], ["Mg", 0.3299, 0.3145, 0.2582], ["Mg", 0.4077, 0.2852, 0.7551], ["Mg", 0.5575, 0.8467, 0.7679], ["O", 0.4158, 0.9655, 0.6593], ["Mg", 0.2742, 0.4928, 0.4057], ["N", 0.2535, 0.6716, 0.3999], ["N", 0.8189, 0.1145, 0.8977], ["Mg", 0.2822, 0.5329, 0.3081], ["O", 0.2091, 0.7541, 0.5972], ["Mg", 0.916, 0.3576, 0.6662], ["Mg", 0.0495, 0.8948, 0.5264], ["Mg", 0.6187, 0.7685, 0.6493], ["Mg", 0.6868, 0.5525, 0.8118], ["Mg", 0.1539, 0.9386, 0.4266], ["O", 0.4317, 0.6825, 0.6296], ["O", 0.6125, 0.5773, 0.8771], ["Mg", 0.681, 0.0626, 0.5827], ["O", 0.7449, 0.6965, 0.2102], ["O", 0.606, 0.2033, 0.2763], ["Mg", 0.2546, 0.2261, 0.4958], ["Mg", 0.9394, 0.128, 0.5039], ["Mg", 0.5781, 0.2251, 0.8052], ["O", 0.7635, 0.7537, 0.3059], ["O", 0.126, 0.7303, 0.7004], ["Mg", 0.0172, 0.9611, 0.6525], ["Mg", 0.3917, 0.8472, 0.8456], ["O", 0.2231, 0.0664, 0.658], ["O", 0.3731, 0.8172, 0.7727], ["O", 0.4732, 0.1508, 0.7381], ["Mg", 0.8659, 0.6957, 0.2615], ["O", 0.2861, 0.3558, 0.6316], ["Mg", 0.642, 0.0652, 0.8565], ["Mg", 0.1312, 0.3927, 0.4896], ["O", 0.8256, 0.515, 0.2732], ["Mg", 0.6169, 0.6834, 0.3549], ["O", 0.4786, 0.6761, 0.2966], ["Mg", 0.4142, 0.1328, 0.6698], ["O", 0.9214, 0.2865, 0.2793], ["O", 0.894, 0.4661, 0.3819], ["O", 0.2004, 0.3772, 0.2564], ["O", 0.7981, 0.1688, 0.5279], ["Mg", 0.7571, 0.6968, 0.4763], ["Mg", 0.126, 0.3603, 0.7566], ["Mg", 0.5551, 0.6935, 0.8422], ["Mg", 0.1301, 0.9891, 0.3127], ["O", 0.0836, 0.3476, 0.831], ["O", 0.7066, 0.2292, 0.4259], ["N", 0.0737, 0.451, 0.6141], ["Mg", 0.5089, 0.8146, 0.5128], ["O", 0.2557, 0.2075, 0.8712], ["Mg", 0.614, 0.0542, 0.3894], ["Mg", 0.8237, 0.6297, 0.6063], ["N", 0.7038, 0.9789, 0.7217], ["Mg", 0.8032, 0.8835, 0.7573], ["O", 0.8597, 0.5098, 0.6539], ["Mg", 0.5933, 0.6339, 0.2555], ["Mg", 0.7033, 0.3962, 0.4068], ["Mg", 0.2065, 0.8795, 0.6484], ["Mg", 0.2051, 0.5393, 0.8389], ["Mg", 0.3449, 0.994, 0.5254], ["Mg", 0.0757, 0.4427, 0.2421], ["O", 0.9945, 0.789, 0.6303], ["N", 0.0941, 0.827, 0.3617], ["O", 0.733, 0.9223, 0.6062], ["Mg", 0.0695, 0.6294, 0.3705], ["Mg", 0.4344, 0.1628, 0.4261], ["O", 0.2206, 0.3598, 0.353], ["O", 0.5018, 0.2862, 0.6261], ["N", 0.6244, 0.6974, 0.7711], ["Mg", 0.8033, 0.949, 0.3041], ["O", 0.473, 0.5991, 0.399], ["N", 0.9896, 0.0455, 0.3351], ["O", 0.4977, 0.9507, 0.5528], ["Mg", 0.22, 0.6673, 0.7417], ["O", 0.6029, 0.7032, 0.5147], ["O", 0.4273, 0.3687, 0.5373], ["Mg", 0.4179, 0.5368, 0.5246], ["N", 0.2385, 0.1412, 0.4246], ["O", 0.8653, 0.7053, 0.5377], ["Mg", 0.4908, 0.4498, 0.6439], ["Mg", 0.8958, 0.3534, 0.5577], ["N", 0.7631, 0.2461, 0.8123], ["O", 0.3533, 0.8805, 0.2911], ["N", 0.2053, 0.2266, 0.7568], ["O", 0.0905, 0.587, 0.7971], ["Mg", 0.2835, 0.0605, 0.8551], ["Mg", 0.895, 0.4374, 0.7739], ["Mg", 0.8647, 0.5448, 0.509], ["Mg", 0.1935, 0.2155, 0.6836], ["Mg", 0.3252, 0.2234, 0.5898], ["Mg", 0.597, 0.0642, 0.6927], ["N", 0.587, 0.9253, 0.4476], ["N", 0.8975, 0.9356, 0.4929], ["Mg", 0.0569, 0.6215, 0.6384], ["Mg", 0.1742, 0.7392, 0.267], ["O", 0.3741, 0.5316, 0.8289], ["O", 0.1809, 0.8519, 0.4841], ["O", 0.1532, 0.6214, 0.211], ["Mg", 0.3508, 0.9756, 0.7718], ["Mg", 0.9091, 0.8269, 0.3632], ["Mg", 0.2958, 0.854, 0.3627], ["Mg", 0.6414, 0.3813, 0.2637], ["Mg", 0.0785, 0.0174, 0.7626], ["O", 0.4356, 0.04, 0.3758], ["Mg", 0.113, 0.1951, 0.8287], ["O", 0.4934, 0.1609, 0.4935], ["Mg", 0.4014, 0.8319, 0.6109], ["O", 0.0057, 0.252, 0.4412], ["O", 0.5282, 0.3661, 0.8115], ["Mg", 0.9101, 0.2836, 0.8581], ["O", 0.9468, 0.8832, 0.7172], ["Mg", 0.9418, 0.7072, 0.7008], ["N", 0.7426, 0.1923, 0.6404], ["Mg", 0.732, 0.1409, 0.277], ["Mg", 0.6928, 0.3381, 0.6257], ["O", 0.3099, 0.424, 0.4655], ["O", 0.226, 0.0674, 0.546], ["Mg", 0.1684, 0.5937, 0.5594], ["Mg", 0.6737, 0.5895, 0.7199], ["O", 0.5151, 0.4412, 0.2536], ["Mg", 0.0622, 0.2427, 0.3064], ["O", 0.0143, 0.1326, 0.6485], ["O", 0.666, 0.9946, 0.3303], ["O", 0.4858, 0.4434, 0.714], ["O", 0.3216, 0.6495, 0.5142], ["O", 0.7541, 0.4134, 0.5594], ["O", 0.1643, 0.9266, 0.8002], ["H", 0.0809, 0.8752, 0.2213], ["H", 0.1921, 0.648, 0.1793], ["H", 0.7257, 0.6348, 0.1837], ["H", 0.7083, 0.9479, 0.2099], ["H", 0.6605, 0.5939, 0.9072], ["H", 0.8292, 0.1139, 0.9341], ["H", 0.3035, 0.6855, 0.9146], ["H", 0.8395, 0.0428, 0.8848]]}, "definitions": "The barrier for holes is the channel's valence edge less the insulator's, and that for electrons is the insulator's conduction edge less the channel's. By our own rule, the glass's valence edge passes over one filled level for every 20 anions, which in oxides usually puts it 0.2 to 0.7 eV under the highest, and with nitrogen can put it further. Its conduction edge passes over up to as many empty levels that are spread over fewer than ten atoms.", "run_times": ["r²SCAN and HSE06 on the channel in our DFT code, 2 runs (3 to 12 atoms): 24 to 45 s each on 16 vCPUs (AMD EPYC, Intel Xeon).", "melt, quench and vibrations of the glass with PET-MAD, 6 runs (136 atoms): 2,658 to 3,147 s each on 4 vCPUs (AMD EPYC).", "r²SCAN relaxation of the glass in our DFT code, 6 runs (136 atoms): 67 to 724 s each on 16 vCPUs (AMD EPYC, Intel Xeon).", "levels of the glass in our DFT code, once with HSE06 and twice with dielectric-dependent PBE0, 6 runs (136 atoms): 313 to 885 s each on 16 vCPUs (AMD EPYC, Intel Xeon).", "melt and quench of the film with PET-MAD, 16 runs (172 atoms): 2,345 to 2,972 s each on 4 vCPUs (AMD EPYC).", "relaxation of the sheet on the film with PET-MAD and D3, 16 runs (208 atoms): 515 to 872 s each on 4 vCPUs (AMD EPYC).", "r²SCAN+rVV10 relaxation of the stack in our DFT code, 16 runs (208 atoms): 94 to 367 s each on 16 vCPUs (AMD EPYC, Intel Xeon)."]}